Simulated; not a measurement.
{"formula": "AgFeO2", "space_group": "R-3m", "property": "shifts of the vibrations at Γ with pressure", "method": {"name": "harmonic modes at Γ, from force constants by displacements in r²SCAN+U, in cells with 2% less and more volume, with the shape and atoms relaxed, in the same magnetic order", "program": "The DFT code, with our own scripts for the modes and their slopes", "known_error": "We haven't tested a magnet's slopes against measurement, but in 14 insulators without moments, half of 62 measured slopes, all under 10 cm⁻¹ per GPa, were met within 0.4."}, "notes": ["A Grüneisen parameter is −d ln ν/d ln V, and a slope is that times the frequency over the bulk modulus, both at zero pressure and 0 K.", "In our tests, two codes' Grüneisen parameters differed by up to 0.15 for lines above 170 cm⁻¹, and mostly by up to 0.4 for those from 90 to 150, and none under 90 was compared. For a line near 90 cm⁻¹ that pressure softens fast, they were −5.9 and −4.4.", "Polar modes are taken at their transverse frequencies.", "The magnetic order lowers the symmetry, and so splits some lines. Their means are given.", "The remaining notes are on the crystal's structure and ground state.", "In our tests on oxides, the gap in r²SCAN with a U missed measured ones by 0.5 eV on average, and was about as often too wide as too narrow.", "r²SCAN+U can choose the wrong magnetic order, or give one to a crystal that really has none."], "caution": "The crystal's structure or ground state is in some doubt; see the notes after the results.", "values": {"highest_mode_slope_cm-1_per_GPa": 5.3, "highest_mode_gruneisen_parameter": 1.2, "least_gruneisen_parameter_of_modes_from_50_cm-1": -0.9, "modes": [{"frequency_cm-1": 84, "symmetry": "Eu", "allowed_in": "infrared", "gruneisen_parameter": -0.9, "slope_cm-1_per_GPa": -0.5, "kinetic_energy_and_motion": "Ag 45%, Fe 41%"}, {"frequency_cm-1": 293, "symmetry": "A2u", "allowed_in": "infrared", "gruneisen_parameter": 1.35, "slope_cm-1_per_GPa": 2.8, "kinetic_energy_and_motion": "Fe 59%, Ag 39%"}, {"frequency_cm-1": 329, "symmetry": "Eu", "allowed_in": "infrared", "gruneisen_parameter": 1.97, "slope_cm-1_per_GPa": 4.5, "kinetic_energy_and_motion": "O 69%, Fe 31%; stretches Fe–O"}, {"frequency_cm-1": 351, "symmetry": "Eg", "allowed_in": "Raman", "gruneisen_parameter": 1.13, "slope_cm-1_per_GPa": 2.8, "kinetic_energy_and_motion": "O 100%; stretches Fe–O"}, {"frequency_cm-1": 532, "symmetry": "A2u", "allowed_in": "infrared", "gruneisen_parameter": 1.65, "slope_cm-1_per_GPa": 6.1, "kinetic_energy_and_motion": "O 82%; stretches Ag–O and Fe–O"}, {"frequency_cm-1": 633, "symmetry": "A1g", "allowed_in": "Raman", "gruneisen_parameter": 1.2, "slope_cm-1_per_GPa": 5.3, "kinetic_energy_and_motion": "O 100%; stretches Ag–O and Fe–O"}], "bulk_modulus_GPa": 143, "percent_change_of_axes_for_1_percent_of_volume": {"a": 0.42, "c": 0.16}}, "structure": {"cell": {"a": 3.043, "c": 18.672}, "sites": [["Ag", "3a", 0, 0, 0], ["Fe", "3b", 0, 0, 0.5], ["O", "6c", 0, 0, 0.1118]], "relaxed_in": "r²SCAN+U (U = 2.5 eV on Fe)", "starting_structure": "a measured one from the Crystallography Open Database"}, "ground_state": {"method": "r²SCAN+U", "program": "dft", "energy_above_hull_meV_per_atom": 0, "magnetic_order": "antiferromagnetic"}, "notes_on_the_results": {"notes": ["A separate calculation of its harmonic spectrum, by frozen waves, found no imaginary mode at its own wavevectors.", "The remaining notes are on the crystal's structure and ground state.", "In its magnetic order, a distortion strains the crystal by up to 0.2%, which is averaged out in the structure that is given."]}, "run_times": {"this_property": ["r²SCAN+U relaxation in a fixed cell, 7 runs (16 atoms, 225 k-points, spin-polarised): from 23 s (2 steps) to 50 s (4 steps) on 16 vCPUs (AMD EPYC), summing to 4.1 min.", "r²SCAN+U finite-difference Γ-point phonons with their ground state, 3 runs (16 atoms, 81 k-points, spin-polarised): 4.2 to 5.7 min each on 16 vCPUs (AMD EPYC), summing to 14 min.", "Together these used 4.9 vCPU-hours."]}}